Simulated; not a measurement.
{"formula": "LaAl2", "space_group": "Fd-3m", "property": "the elastic constants, and the bulk, shear and Young's moduli", "method": {"name": "small strains, starting from the crystal as relaxed in optB86b-vdW", "program": "VASP 6.6.1", "run_in": "optB86b-vdW", "as_run": ["VASP strained the relaxed crystal, in optB86b-vdW."], "in_general": "The cell is strained slightly along each independent direction, its atoms are relaxed, and the elastic constants are read from the stresses, in the ground state's own method and magnetic order. The moduli are Hill's means for a dense polycrystal at 0 K. They say how a perfect crystal gives at first, and nothing of when it yields or breaks. Our DFT code, VASP or ABINIT gives the forces and stresses, and our own scripts fit the constants to them. Outside our DFT code they also relax the atoms, and they correct VASP's stress for its cutoff."}, "notes": ["VASP strained the relaxed crystal, in optB86b-vdW."], "structure": {"origin_choice": 2, "cell": {"a": 8.099}, "sites": [["La", "8a", 0.125, 0.125, 0.125], ["Al", "16d", 0.5, 0.5, 0.5]], "relaxed_in": "optB86b-vdW", "starting_structure": "a calculated one from the Materials Project"}, "values": {"bulk_modulus_in_GPa": 70, "shear_modulus_in_GPa": 47, "Young's_modulus_in_GPa": 114}, "notes_on_the_results": {"notes": ["Elastic constants in GPa (atoms relaxed under strains of about 2%): C₁₁ = 143, C₁₂ = 33.5, C₄₄ = 41.6.", "A polycrystal, by Hill's mean: bulk modulus 70.1 GPa, shear modulus 46.5 GPa, Young's modulus 114 GPa, Poisson's ratio 0.23."]}, "run_times": {"this_calculation": ["The learned potential PET-OMat, finite-difference Hessian to precondition DFT's relaxation, 2 runs (6 atoms): 7 to 8 s each on 4 vCPUs (Intel Xeon).", "VASP, optB86b-vdW relaxation in a fixed cell for the elastic constants, 2 runs (6 atoms, 12×12×12 k-mesh): 6.6 min (2 steps) and 7.0 min (3 steps) on 16 vCPUs.", "Together these used 3.6 vCPU-hours."]}}